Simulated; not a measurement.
{"title": "Selective deposition: binding and first reactions of Ru(EtCp)₂ [bis(ethylcyclopentadienyl)ruthenium] on TiN(111), with a full layer of NH in the places of the next N", "notation": "A star marks what is bound to the surface. EtCp is ethylcyclopentadienyl.", "series": [{"series": "Selective deposition: Ru(EtCp)₂ [bis(ethylcyclopentadienyl)ruthenium] on each surface", "what_changes": "the surface"}, {"series": "Selective deposition: each precursor on TiN(111), with a full layer of NH in the places of the next N", "what_changes": "the precursor"}], "method": {"slab": "The slab was cut from the bulk crystal, with 7 atomic layers, of which 4 are Ti. The lowest 3 are held at the bulk's places. A held layer of O covers its back. For this record DFT relaxed all but the 48 held atoms of the slab's 120 (Ti₄₈N₄₈H₁₂O₁₂), in a periodic cell of 10.35 by 10.35 Å at 120° (0.93 nm²) that is 32.5 Å high.", "dft": "Plane-wave PAW DFT, with a cutoff of 540 eV (around which the plane waves fade out), a 3×3 mesh of k-points shifted from Γ by 0.5 and 0.5 of a step, Gaussian smearing of 0.2 eV and a dipole correction. Each gas is one molecule in a box, at the same cutoff. Structures were converged on r²SCAN+rVV10's own forces, to 0.03 eV/Å unless a doubt says otherwise, by our optimiser, in which a learned potential only chooses the next point. Each energy is then a single point with a search for lower electronic states, magnetic ones included. The values in optB88-vdW, rev-vdW-DF2 and RPBE are such single points on r²SCAN+rVV10's structures, and not those methods' own minima or saddles. RPBE has no dispersion term, so can put a state that dispersion binds, as it does a large adsorbed molecule, far too high.", "search_for_poses": "Poses of the whole molecule were proposed by the learned potential PET-MAD-S 1.6.0 and another learned potential, from 240 starts and by brief heating. DFT relaxed 7 of the lowest. The bound state is the lowest that stayed whole, of those and of the reactions' own starts, and a lower one may exist.", "search_for_reactions": "The sorts of reaction were chosen by rule, from the molecule's groups and the face's sites. Each was searched with the potential PET-MAD (PET-MAD-S 1.6, learned from r²SCAN without spin), with D3(BJ) added, from many docked starts at a few sites of each kind and from the lowest poses, by climbing from half-made bonds and by driving them. DFT followed the likeliest paths of the likeliest sorts, going by their tops and by how firmly their products are held. A product is its own path's, and a lower one may lie at another site. A saddle has a negative curvature in DFT, and was followed down on both sides. No barrier was searched for between the gas, the bound state and a path's own start. A lower path, or another reaction altogether, may exist.", "warnings": "The optimiser's points go through the program's interface for dynamics, which can warn of a trajectory's energy whenever the search jumps to an unrelated structure. A real change of electronic state at a given structure shows against its single point, and is then listed as a doubt.", "states": "All of these are r²SCAN+rVV10's, unless a key names another method. An atom's number is its place in the cell, and a bonded neighbour is any atom within about 1.3 times the sum of the covalent radii, which at a saddle can be a mere contact. Energies count from the surface before the step, with any arriving gas far away. An imaginary wavenumber is from DFT's curvature along a direction that the optimiser's model gave, so its size is a lower limit. Atoms' moments are Hirshfeld's. Where a molecule has no bound empty level, its LUMO is a state of its box. The dipole is the whole cell's, and is positive where its positive end is on top. Lists of vibrations hold the other atoms still, and so can give a smaller imaginary one. Positions are those of the molecule and the atoms that hold it, with the vacuum along +z."}, "known_errors": ["This method's transition states missed our check against measurements: r²SCAN+rVV10 put 18 of 19, mostly of small molecules on silicon and metals, lower against the gas than experiments do, and was off by 0.38 eV on average (76% of their mean size, or 3.7 decades in a rate at 250 °C), and rev-vdW-DF2 by 0.30 eV (59%). A second check judged r²SCAN+rVV10's mean errors by pass marks that we fixed beforehand. Its measurements are mostly of small molecules, and its desorptions mostly of weakly bound ones, near 200 K. The 55 free-energy barriers to desorption from metals were 22% off, mostly too high, which passes, but is no better than guessing one value for all (rev-vdW-DF2 was 30% off, mostly too low, and misses). Without Au and Ag r²SCAN+rVV10's error is 32%, which would miss. The 31 on bare oxides and graphite were 18% off, which passes (rev-vdW-DF2 was 29% off, and misses). The 20 prefactors of desorption were 1.5 decades off, mostly too high, which only just passes, but is no better than guessing one value for all. The 16 free-energy barriers to a first reaction on metals were 26% off, mostly too low, which misses (rev-vdW-DF2 was 26% off, mostly too low, and misses). The 14 free-energy barriers to a layer's decomposition on metals were 51% off, mostly too high, which misses, and is no better than guessing one value for all (rev-vdW-DF2 was 50% off, and misses). The worst was four times too high, in a perfect layer that left its fragments no free site, and 3 more layers gave no value. The 10 chances that a precursor reacts at a collision were 4.2 decades off, too high in 8, which misses, and is no better than guessing one value for all (rev-vdW-DF2 was 4.0 decades off, too high in 8, and misses). About half of those references are our estimates from the dose that saturates a face, whereas the calculation is for its best site. The 12 chances that H₂ or CH₄ reacts at a collision with a metal were 1.6 decades off, too high in 12, which passes (rev-vdW-DF2 was 1.0 decades off, too high in 10, and passes). The 43 full layers' densities were 27% off, which misses. On metals the outcome was right for 42 of 43 molecules that react on heating, and 18 of 27 that leave whole, which misses. Another 5 of its slowest cases hadn't ended. No rate was checked for a precursor of Mo, Ru or Hf, on a native oxide, or for any precursor on a layer.", "In r²SCAN+rVV10, 39 bound states moved by 0.02 eV on average (1% of the binding), and by 0.2 eV at most. The tops of 34 fastest reactions moved by 0.11 eV (11% of the barrier): four were lower by 0.1 to 0.5 eV, and three were higher, the worst by 0.8 and 1.2 eV. Once a slower reaction's top fell by 0.5 eV, which made it the fastest. Both searches share their potentials and their rules for sites, so they can miss the same path.", "Outside the rates, energies are electronic ones, extrapolated to no smearing, with no zero-point, thermal or entropy terms and no spin–orbit coupling. They hold for this slab and coverage, and the slab's size wasn't varied for this case.", "The face is one ideal slab, without steps, defects or impurities other than any that its description names, and it carries one such molecule in each cell.", "These are calculated steps on ideal slabs, and no forecast of whether or where a film grows, even where the methods agree. A rule that we built on such steps called 22 of 50 published cases of selective deposition rightly (44%), where always saying “no selectivity” gets 25."], "doubts": ["The full, ordered layer is an idealised ending."], "binding": {"value": {"quantity": "adsorption energy, which is negative where it binds. With its sign turned it's the barrier to desorption, if none lies in the way of adsorption", "eV": {"r²SCAN+rVV10": -1.01, "optB88-vdW": -1.19, "rev-vdW-DF2": -0.88, "RPBE": 0.44}, "agreement": "The slab's 3 methods with dispersion agree on the sign, and span 0.31 eV, or 31% of r²SCAN+rVV10's value. RPBE, without dispersion, has the opposite sign to r²SCAN+rVV10."}, "relaxed_poses_above_the_lowest_in_r²SCAN+rVV10_eV": "0.00, 0.07, 0.08, 0.08, 0.08, 0.10, 0.10. These are the relaxations' own energies, before any search for a lower magnetic state.", "held_by": "no bond or hydrogen bond, going by distances", "shortest_distances_Å": {"its H to the face's H": 1.94}, "states": {"the surface alone": {"bonded_neighbours_Å": {"H98": "N97 1.01", "H104": "N103 1.01"}, "bader_charges_e": {"H98": 0.35, "H104": 0.35}, "work_function_eV": 2.49, "dipole_e_Å": 1.76}, "the free molecule": {"bonded_neighbours_Å": {"Ru121": "10 C at 2.18 to 2.19", "H145": "C138 1.08"}, "bader_charges_e": {"Ru121": 0.66, "H145": 0.04}, "homo_lumo_gap_eV": {"r²SCAN+rVV10": 4.27}}, "the bound molecule": {"bonded_neighbours_Å": {"H98": "N97 1.01", "H104": "N103 1.01", "Ru121": "10 C at 2.17 to 2.19", "H145": "C138 1.08"}, "bader_charges_e": {"H98": 0.36, "H104": 0.36, "Ru121": 0.66, "H145": 0.07, "sum over the atoms from the gas": -0.01}, "work_function_eV": 2.55, "dipole_e_Å": 1.73}}, "vibrations": {"method": "r²SCAN+rVV10, harmonic, with imaginary wavenumbers written as negative", "moving_atoms": "C14H18Ru", "zero_point_energy_less_the_reactants_eV": 0.01, "wavenumbers_per_cm": [3225, 3224, 3210, 3208, 3204, 3204, 3198, 3195, 3091, 3088, 3077, 3077, 3043, 3040, 3006, 3004, 3001, 2998, 1501, 1499, 1485, 1483, 1483, 1480, 1471, 1462, 1418, 1416, 1403, 1393, 1391, 1386, 1383, 1373, 1335, 1325, 1289, 1285, 1251, 1247, 1237, 1231, 1080, 1076, 1072, 1070, 1064, 1056, 1053, 1049, 1034, 1025, 978, 974, 916, 913, 905, 890, 880, 860, 853, 848, 828, 823, 809, 805, 789, 781, 688, 675, 610, 606, 603, 596, 489, 473, 459, 404, 378, 367, 338, 331, 269, 249, 237, 224, 195, 161, 125, 104, 100, 72, 68, 68, 52, 43, 27, 22, 16]}, "positions_Å": "N97 2.58 7.48 15.35; H98 2.49 7.60 16.36; N103 5.18 5.97 15.35; H104 5.29 5.89 16.36; Ru121 3.88 8.61 19.62; C122 4.70 10.35 20.63; C123 5.26 10.28 19.32; C124 6.71 10.20 18.96; C125 7.32 11.59 18.74; C126 4.17 10.39 18.39; C127 2.96 10.53 19.13; C128 3.28 10.51 20.52; H129 5.26 10.31 21.55; H130 7.25 9.68 19.76; H131 6.82 9.60 18.06; H132 6.81 12.11 17.92; H133 8.38 11.52 18.49; H134 7.23 12.21 19.64; H135 4.27 10.38 17.31; H136 1.97 10.65 18.71; H137 2.59 10.60 21.34; C138 3.78 6.75 18.48; C139 4.89 6.69 19.38; C140 6.32 6.45 19.00; C141 6.65 4.96 18.90; C142 4.36 6.79 20.71; C143 2.94 6.91 20.63; C144 2.58 6.89 19.24; H145 3.85 6.69 17.41; H146 6.52 6.94 18.04; H147 6.97 6.93 19.74; H148 6.05 4.48 18.13; H149 6.45 4.45 19.85; H150 7.70 4.81 18.66; H151 4.95 6.77 21.62; H152 2.26 7.01 21.46; H153 1.58 6.95 18.85"}, "reactions": [{"sort": "exchange of its EtCp with the face's N–H", "equation": "N–H* + Ru(EtCp)₂ → N–Ru(EtCp)* + EtCpH", "reacting_bonds": {"where_the_path's_search_began": "at an NH bonded to three Ti, with that group's own hydrogen", "bonds_to_form": ["H102–C128", "Ru121–N101"], "bonds_to_break": ["N101–H102"], "bonds_free_to_break_or_stay": ["Ru121–C122", "Ru121–C123", "Ru121–C126", "Ru121–C127", "Ru121–C128"]}, "outcome": "Three saddles were found on the path.", "doubts": ["Some of these results are doubtful; see the notes after them."], "values": [{"quantity": "barrier, from the bound molecule to the highest saddle", "eV": {"r²SCAN+rVV10": 3.22, "optB88-vdW": 3.06, "rev-vdW-DF2": 3.13, "RPBE": 3.76}, "agreement": "The slab's 3 methods with dispersion span 0.16 eV, or 5% of r²SCAN+rVV10's value."}, {"quantity": "energy of the highest saddle, from the reactants apart", "eV": {"r²SCAN+rVV10": 2.21, "optB88-vdW": 1.87, "rev-vdW-DF2": 2.25, "RPBE": 4.2}, "agreement": "The slab's 3 methods with dispersion agree on the sign, and span 0.38 eV, or 17% of r²SCAN+rVV10's value. RPBE, without dispersion, has the same sign as r²SCAN+rVV10."}, {"quantity": "energy of the path's last minimum, from the reactants apart. It lies near or above the products apart, and no barrier between the two is known", "eV": {"r²SCAN+rVV10": 1.15, "optB88-vdW": 0.73, "rev-vdW-DF2": 1.18, "RPBE": 2.8}, "agreement": "The slab's 3 methods with dispersion agree on the sign, and span 0.45 eV, or 39% of r²SCAN+rVV10's value. RPBE, without dispersion, has the same sign as r²SCAN+rVV10."}, {"quantity": "reaction energy with the by-product in the gas, from the reactants apart", "eV": {"r²SCAN+rVV10": 0.76, "optB88-vdW": 0.55, "rev-vdW-DF2": 0.7, "RPBE": 1.51}, "agreement": "The slab's 3 methods with dispersion agree on the sign, and span 0.21 eV, or 28% of r²SCAN+rVV10's value. RPBE, without dispersion, has the same sign as r²SCAN+rVV10."}], "states": [{"state": "the path's start", "is": "a minimum", "energy_eV": -0.95, "lengths_Å": {"H102–C128": 3.13, "Ru121–N101": 4.24, "N101–H102": 1.02, "Ru121–C122": 2.19, "Ru121–C123": 2.2, "Ru121–C126": 2.17, "Ru121–C127": 2.18, "Ru121–C128": 2.18}, "bonded_neighbours_Å": {"N101": "H102 1.02, Ti81 2.02, Ti84 2.03, Ti80 2.03", "H102": "N101 1.02", "Ru121": "10 C at 2.17 to 2.20", "C122": "H129 1.08, C128 1.43, C123 1.43, Ru121 2.19", "C123": "C122 1.43, C126 1.43, C124 1.50, Ru121 2.20", "C126": "H135 1.08, C127 1.43, C123 1.43, Ru121 2.17", "C127": "H136 1.08, C128 1.43, C126 1.43, Ru121 2.18", "C128": "H137 1.08, C127 1.43, C122 1.43, Ru121 2.18"}, "bader_charges_e": {"N101": -1.46, "H102": 0.38, "Ru121": 0.65, "C122": -0.14, "C123": -0.1, "C126": -0.12, "C127": -0.11, "C128": -0.12, "sum over the atoms from the gas": -0.01}, "work_function_eV": 2.48, "dipole_e_Å": 1.76}, {"state": "saddle 1", "is": "a saddle", "energy_eV": 1.53, "lengths_Å": {"H102–C128": 2.78, "Ru121–N101": 3.26, "N101–H102": 1.03, "Ru121–C122": 2.21, "Ru121–C123": 2.83, "Ru121–C126": 3.32, "Ru121–C127": 3.09, "Ru121–C128": 2.35}, "angles_deg": {"N101–H102–C128": 133, "Ru121–C128–H102": 55, "H102–N101–Ru121": 29, "C122–Ru121–N101": 83, "C123–Ru121–N101": 112, "C126–Ru121–N101": 119, "C127–Ru121–N101": 103, "C128–Ru121–N101": 77}, "imaginary_wavenumber_per_cm": 24, "bonded_neighbours_Å": {"N101": "H102 1.03, Ti84 2.02, Ti80 2.03, Ti81 2.06", "H102": "N101 1.03", "Ru121": "C144 2.07, C138 2.09, C143 2.14, C139 2.17, C142 2.18, C122 2.21, C128 2.35", "C122": "H129 1.08, C123 1.42, C128 1.44, Ru121 2.21", "C123": "C126 1.42, C122 1.42, C124 1.49", "C126": "H135 1.08, C127 1.39, C123 1.42", "C127": "H136 1.08, C126 1.39, C128 1.43", "C128": "H137 1.08, C127 1.43, C122 1.44, Ru121 2.35"}, "bader_charges_e": {"N101": -1.45, "H102": 0.33, "Ru121": 0.61, "C122": -0.23, "C123": -0.05, "C126": -0.06, "C127": -0.05, "C128": -0.18}, "work_function_eV": 2.9, "dipole_e_Å": 1.55}, {"state": "intermediate 1", "is": "a minimum", "energy_eV": 1.5, "lengths_Å": {"H102–C128": 3.02, "Ru121–N101": 2.69, "N101–H102": 1.04, "Ru121–C122": 2.28, "Ru121–C123": 3.15, "Ru121–C126": 3.57, "Ru121–C127": 3.15, "Ru121–C128": 2.29}}, {"state": "saddle 2", "is": "a saddle", "energy_eV": 2.21, "lengths_Å": {"H102–C128": 2.64, "Ru121–N101": 2.35, "N101–H102": 1.56, "Ru121–C122": 2.34, "Ru121–C123": 3.24, "Ru121–C126": 3.62, "Ru121–C127": 3.13, "Ru121–C128": 2.23}, "angles_deg": {"N101–H102–C128": 102, "Ru121–C128–H102": 38, "H102–N101–Ru121": 43, "C122–Ru121–N101": 97, "C123–Ru121–N101": 120, "C126–Ru121–N101": 129, "C127–Ru121–N101": 117, "C128–Ru121–N101": 94}, "imaginary_wavenumber_per_cm": 986, "bonded_neighbours_Å": {"N101": "Ti84 2.00, Ti80 2.02, Ti81 2.06, Ru121 2.35", "H102": "Ru121 1.62", "Ru121": "H102 1.62, C144 2.13, C138 2.15, C143 2.21, C128 2.23, C139 2.25, C142 2.28, C122 2.34, N101 2.35", "C122": "H129 1.08, C123 1.42, C128 1.44, Ru121 2.34", "C123": "C126 1.42, C122 1.42, C124 1.50", "C126": "H135 1.08, C127 1.39, C123 1.42", "C127": "H136 1.08, C126 1.39, C128 1.44", "C128": "H137 1.08, C127 1.44, C122 1.44, Ru121 2.23"}, "bader_charges_e": {"N101": -1.4, "H102": 0.05, "Ru121": 0.7, "C122": -0.19, "C123": -0.04, "C126": -0.06, "C127": -0.06, "C128": -0.16}, "moments_muB": {"cell": 0.47, "N101": -0.01, "H102": 0.01, "Ru121": 0.18, "C122": -0.01, "C123": 0.1, "C126": -0.02, "C127": 0.09, "C128": 0.0}, "work_function_eV": 3.09, "dipole_e_Å": 1.45}, {"state": "intermediate 2", "is": "a minimum", "energy_eV": 1.55, "lengths_Å": {"H102–C128": 2.44, "Ru121–N101": 2.16, "N101–H102": 2.57, "Ru121–C122": 2.95, "Ru121–C123": 3.88, "Ru121–C126": 3.98, "Ru121–C127": 3.15, "Ru121–C128": 2.23}, "other_bonds_since_the_reactants": "H102–Ru121 formed"}, {"state": "saddle 3", "is": "a saddle", "energy_eV": 2.13, "lengths_Å": {"H102–C128": 1.57, "Ru121–N101": 2.2, "N101–H102": 2.68, "Ru121–C122": 2.4, "Ru121–C123": 3.36, "Ru121–C126": 3.76, "Ru121–C127": 3.27, "Ru121–C128": 2.31}, "angles_deg": {"N101–H102–C128": 100, "Ru121–C128–H102": 45, "H102–N101–Ru121": 37, "C122–Ru121–N101": 97, "C123–Ru121–N101": 118, "C126–Ru121–N101": 128, "C127–Ru121–N101": 118, "C128–Ru121–N101": 96}, "imaginary_wavenumber_per_cm": 796, "bonded_neighbours_Å": {"N101": "Ti81 1.99, Ti84 2.00, Ti80 2.01, Ru121 2.20", "H102": "Ru121 1.62", "Ru121": "H102 1.62, C144 2.14, C143 2.18, C138 2.19, C142 2.24, C139 2.28, C128 2.31, C122 2.40, N101 2.20", "C122": "H129 1.08, C123 1.40, C128 1.47, Ru121 2.40", "C123": "C122 1.40, C126 1.43, C124 1.50", "C126": "H135 1.08, C127 1.37, C123 1.43", "C127": "H136 1.08, C126 1.37, C128 1.46", "C128": "H137 1.09, C127 1.46, C122 1.47, Ru121 2.31"}, "bader_charges_e": {"N101": -1.47, "H102": -0.05, "Ru121": 0.74, "C122": -0.16, "C123": -0.04, "C126": -0.06, "C127": -0.06, "C128": -0.11}, "moments_muB": {"cell": 0.67, "N101": 0.0, "H102": 0.02, "Ru121": 0.31, "C122": -0.01, "C123": 0.09, "C126": 0.0, "C127": 0.09, "C128": 0.02}, "work_function_eV": 3.1, "dipole_e_Å": 1.44}, {"state": "the path's end", "is": "a minimum", "energy_eV": 1.15, "lengths_Å": {"H102–C128": 1.1, "Ru121–N101": 1.87, "N101–H102": 4.23, "Ru121–C122": 4.34, "Ru121–C123": 5.19, "Ru121–C126": 5.69, "Ru121–C127": 5.26, "Ru121–C128": 4.32}, "bonded_neighbours_Å": {"N101": "Ru121 1.87, Ti80 2.01, Ti81 2.01, Ti84 2.01", "H102": "C128 1.10", "Ru121": "N101 1.87, C142 2.13, C143 2.14, C139 2.16, C144 2.16, C138 2.17", "C122": "H129 1.08, C123 1.35, C128 1.50", "C123": "C122 1.35, C126 1.47, C124 1.49", "C126": "H135 1.08, C127 1.35, C123 1.47", "C127": "H136 1.08, C126 1.35, C128 1.49", "C128": "H137 1.10, H102 1.10, C127 1.49, C122 1.50"}, "bader_charges_e": {"N101": -1.52, "H102": 0.03, "Ru121": 0.69, "C122": -0.08, "C123": -0.04, "C126": -0.05, "C127": -0.05, "C128": 0.0}, "work_function_eV": 2.55, "dipole_e_Å": 1.72}, {"state": "the surface after the step", "is": "a minimum", "lengths_Å": {"Ru121–N101": 2.05}, "bonded_neighbours_Å": {"N101": "Ti80 1.89, Ti84 1.99, Ti81 1.99, Ru121 2.05", "Ru121": "N101 2.05, N95 2.18, N103 2.19, C144 2.13, C143 2.15, C138 2.17, C142 2.19, C139 2.19"}, "bader_charges_e": {"N101": -1.43, "Ru121": 0.92}, "work_function_eV": 2.48, "dipole_e_Å": 1.76, "other_bonds_since_the_reactants": "N95–Ru121 and N103–Ru121 formed"}, {"state": "the leaving gas", "is": "a molecule of C₇H₁₀", "lengths_Å": {"H102–C128": 1.1}, "bonded_neighbours_Å": {"H102": "C128 1.10", "C122": "H129 1.08, C123 1.35, C128 1.50", "C123": "C122 1.35, C126 1.47, C124 1.49", "C126": "H135 1.08, C127 1.34, C123 1.47", "C127": "H136 1.08, C126 1.34, C128 1.50", "C128": "H137 1.10, H102 1.10, C127 1.50, C122 1.50"}, "bader_charges_e": {"H102": 0.02, "C122": -0.06, "C123": -0.03, "C126": -0.05, "C127": -0.05, "C128": 0.02}, "homo_lumo_gap_eV": {"r²SCAN+rVV10": 4.2}}], "vibrations_at_its_top": {"method": "r²SCAN+rVV10, harmonic, with imaginary wavenumbers written as negative", "moving_atoms": "C14H19NRu", "zero_point_energy_less_the_reactants_eV": -0.18, "wavenumbers_per_cm": [3227, 3216, 3206, 3206, 3191, 3185, 3176, 3165, 3097, 3088, 3084, 3075, 3049, 3014, 3005, 2991, 2990, 2960, 1931, 1500, 1498, 1491, 1484, 1482, 1482, 1470, 1459, 1453, 1425, 1393, 1389, 1384, 1378, 1368, 1365, 1325, 1323, 1287, 1273, 1252, 1243, 1229, 1227, 1086, 1083, 1076, 1072, 1067, 1058, 1055, 1053, 1032, 1028, 991, 979, 920, 910, 896, 882, 864, 844, 836, 834, 824, 802, 783, 780, 767, 744, 667, 630, 618, 613, 606, 583, 560, 504, 460, 441, 427, 414, 406, 362, 332, 315, 302, 244, 238, 229, 223, 186, 174, 164, 127, 109, 100, 87, 80, 70, 63, 48, 39, 35, -4, -988]}, "positions_Å": {"saddle 2": "Ti80 6.03 1.52 14.36; Ti81 3.47 2.98 14.30; Ti84 6.01 4.43 14.39; N101 5.16 2.97 15.48; H102 4.48 2.37 16.75; Ru121 5.23 3.36 17.79; C122 7.46 2.73 18.11; C123 8.01 2.95 19.40; C124 8.95 4.04 19.80; C125 9.40 4.95 18.67; C126 7.47 1.97 20.28; C127 6.59 1.17 19.57; C128 6.55 1.61 18.20; H129 7.89 3.11 17.20; H130 8.49 4.65 20.59; H131 9.83 3.59 20.28; H132 9.88 4.37 17.87; H133 10.12 5.69 19.02; H134 8.56 5.47 18.23; H135 7.67 1.91 21.34; H136 6.02 0.35 19.97; H137 6.35 0.93 17.38; C138 5.04 4.10 19.81; C139 4.92 5.25 18.96; C140 5.77 6.48 18.99; C141 4.99 7.71 19.48; C142 3.75 5.07 18.16; C143 3.18 3.81 18.47; C144 3.97 3.20 19.50; H145 5.81 3.93 20.54; H146 6.63 6.31 19.63; H147 6.16 6.69 17.98; H148 4.59 7.55 20.48; H149 4.14 7.93 18.82; H150 5.63 8.60 19.50; H151 3.39 5.77 17.42; H152 2.28 3.39 18.04; H153 3.77 2.25 19.99", "the surface after the step": "Ti80 6.00 1.56 14.37; Ti81 3.46 2.98 14.34; Ti84 6.04 4.46 14.34; N101 5.19 2.96 15.33; Ru121 4.41 4.28 16.69; C138 5.69 3.98 18.41; C139 4.95 5.19 18.61; C140 5.56 6.54 18.83; C141 4.58 7.70 18.68; C142 3.56 4.86 18.62; C143 3.44 3.44 18.41; C144 4.75 2.91 18.28; H145 6.77 3.90 18.40; H146 5.99 6.56 19.84; H147 6.40 6.66 18.15; H148 3.78 7.64 19.42; H149 4.13 7.70 17.69; H150 5.09 8.66 18.82; H151 2.74 5.55 18.77; H152 2.51 2.88 18.37; H153 5.00 1.88 18.07"}, "notes_on_the_results": {"doubts": ["A lower electronic state turned up at intermediate 2, and was relaxed there. The path itself was followed in a higher one.", "In saddle 2 the molecule comes within 2.9 Å of its periodic image, so the values are those of a crowded layer.", "The single point of saddle 2 has a force of 0.15 eV/Å, where the run that made its structure had 0.02. That run had no spin, and the single point has moments.", "The single point of saddle 3 has a force of 0.17 eV/Å, where the run that made its structure had 0.03. That run had no spin, and the single point has moments."]}}], "rates": {"about": "Rates are by transition-state theory, from each named method's energies on r²SCAN+rVV10's structures, with a value for each temperature. The spread is the range of the methods' logarithms. rev-vdW-DF2 and optB88-vdW are close kin, so their agreement shows little. Gases are ideal, with their translation, rigid rotation, symmetry number and spin. Calculated vibrations are r²SCAN+rVV10's harmonic ones, of the whole molecule and of the surface's light atoms that it engages. A small imaginary one counts as real, and any under 50 cm⁻¹ is raised to that. Every site is taken to cover 0.2 nm², to match the calculated one, to ignore its neighbours and to trap each molecule that strikes it while it's empty. Desorption follows from that by detailed balance. “At once” marks a constant over kT/h, about 10¹³ s⁻¹, where this theory fails and no spread is given. A reaction's rate is how fast an unreacted site is converted for good, if that were its only reaction. A product can fall back until its by-product leaves, or until a further step uses it up, which is assumed to take a second. Only the time that a site spends unreacted is counted, so a rate can exceed that step's. The rate includes the wait for a molecule, so it can't exceed the collisions, and methods that all reach that limit may still differ on the barrier. Tunnelling, other conformers and a weakly bound molecule's free gliding are left out, so the spread isn't the whole error. These are single steps on an ideal face, and not rates of growth.", "celsius": [150, 250, 350, 450], "gas_pressure_Pa": 10, "log10_collisions_with_a_site_per_second": [4.2, 4.1, 4.1, 4.1], "the_whole_molecule": {"vibrations": "calculated", "entropy_of_adsorption_J_per_mol_K_at_250_C_and_1_bar": -183, "desorption": {"log10_prefactor_per_second_at_250_C": 17.5, "arrhenius_activation_energy_eV_at_250_C": {"r²SCAN+rVV10": 0.91, "rev-vdW-DF2": 0.78, "optB88-vdW": 1.09}, "log10_rate_constant_per_second": {"r²SCAN+rVV10": [6.6, 8.7, 10.1, 11.1], "rev-vdW-DF2": [8.2, 10.0, 11.2, 12.0], "optB88-vdW": [4.5, 7.0, 8.7, 9.9], "spread": [3.7, 3.0, 2.5, 2.1]}}, "log10_share_of_sites_taken_if_it_did_not_react": {"r²SCAN+rVV10": [-2.4, -4.6, -6.0, -7.0], "rev-vdW-DF2": [-4.0, -5.8, -7.1, -7.9], "optB88-vdW": [-0.5, -2.9, -4.6, -5.8], "spread": [3.5, 2.9, 2.5, 2.1]}}, "reactions": [{"equation": "N–H* + Ru(EtCp)₂ → N–Ru(EtCp)* + EtCpH", "vibrations": "calculated", "over_its_transition_state_from_the_bound_molecule": {"log10_prefactor_per_second_at_250_C": 13.8, "arrhenius_activation_energy_eV_at_250_C": {"r²SCAN+rVV10": 3.08, "rev-vdW-DF2": 2.99, "optB88-vdW": 2.92}, "log10_rate_constant_per_second": {"r²SCAN+rVV10": [-22.9, -15.9, -11.2, -7.7], "rev-vdW-DF2": [-21.9, -15.1, -10.5, -7.1], "optB88-vdW": [-21.0, -14.3, -9.8, -6.6], "spread": [1.9, 1.6, 1.4, 1.1]}}, "log10_reverse_rate_constant_per_second": {"r²SCAN+rVV10": [1.1, 3.2, 4.7, 5.7], "rev-vdW-DF2": [1.0, 3.1, 4.6, 5.7], "optB88-vdW": [0.2, 2.5, 4.0, 5.2], "spread": [0.9, 0.7, 0.7, 0.5]}, "log10_chance_that_a_colliding_molecule_reacts_before_it_leaves": {"r²SCAN+rVV10": [-29.5, -24.6, -21.3, -18.8], "rev-vdW-DF2": [-30.1, -25.1, -21.6, -19.1], "optB88-vdW": [-25.5, -21.4, -18.5, -16.4], "spread": [4.6, 3.7, 3.1, 2.7]}, "log10_rate_per_site_per_second": {"r²SCAN+rVV10": [-25.4, -20.5, -17.2, -14.7], "rev-vdW-DF2": [-25.9, -20.9, -17.5, -15.0], "optB88-vdW": [-21.5, -17.2, -14.4, -12.4], "spread": [4.4, 3.7, 3.1, 2.6]}}]}, "run_times": ["placing of the adsorbate's starts, by geometry alone: 9 s on 4 vCPUs (AMD EPYC).", "relaxations with a learned potential, and not DFT, 2 runs (153 atoms): 2 to 53 s each on one shared H100.", "anneals by molecular dynamics, and relaxations with a learned potential, and not DFT, 2 runs (136 to 153 atoms): 53 to 58 s each on one shared H100.", "search for poses with the learned potential PET-MAD-S 1.6.0 and D3 (153 atoms): 2,211 s on 16 vCPUs (AMD EPYC).", "r²SCAN+rVV10 relaxation, with the learned potential PET-MAD choosing the steps, 12 runs (120 to 153 atoms): 141 to 2,104 s each on 16 vCPUs (AMD EPYC, Intel Xeon).", "r²SCAN+rVV10 single point, with a search for lower electronic states, 14 runs (120 to 153 atoms): 848 to 5,507 s each on 16 vCPUs (AMD EPYC, Intel Xeon).", "r²SCAN+rVV10 relaxation of a molecule in the DFT code, with the learned potential PET-MAD choosing the steps, 2 runs (33 atoms): 48 to 336 s each on 16 vCPUs (AMD EPYC).", "r²SCAN+rVV10 single point of a molecule in the DFT code, with a search for lower electronic states (33 atoms): 36 s on 16 vCPUs (AMD EPYC).", "search for the step's paths with the learned potential PET-MAD and D3(BJ) (153 atoms): 6,795 s on 16 vCPUs (AMD EPYC).", "r²SCAN+rVV10 search for saddles and their ends in the DFT code, with the learned potential PET-MAD choosing the steps (153 atoms): 13,699 s on 32 vCPUs (Intel Xeon).", "r²SCAN+rVV10 search for saddles and their ends in the DFT code, with the learned potential PET-MAD choosing the steps (153 atoms): 3,690 s on 16 vCPUs (AMD EPYC).", "r²SCAN+rVV10 relaxation, with the learned potential PET-MAD choosing the steps (153 atoms): 1,472 s on 32 vCPUs (Intel Xeon).", "r²SCAN+rVV10 single point, with a search for lower electronic states (153 atoms): 415 s on 32 vCPUs (Intel Xeon).", "r²SCAN+rVV10 relaxation of a molecule in the DFT code, with the learned potential PET-MAD choosing the steps (17 atoms): 33 s on 8 vCPUs (AMD EPYC).", "r²SCAN+rVV10 single point of a molecule in the DFT code, with a search for lower electronic states (17 atoms): 63 s on 8 vCPUs (AMD EPYC).", "rev-vdW-DF2 single point of a molecule in the DFT code, with a search for lower electronic states (33 atoms): 32 s on 16 vCPUs (AMD EPYC).", "optB88-vdW single point of a molecule in the DFT code, with a search for lower electronic states (33 atoms): 22 s on 16 vCPUs (AMD EPYC).", "RPBE single point of a molecule in the DFT code, with a search for lower electronic states (33 atoms): 24 s on 16 vCPUs (AMD EPYC).", "rev-vdW-DF2 single point of a molecule in the DFT code, with a search for lower electronic states (17 atoms): 42 s on 8 vCPUs (Intel Xeon).", "optB88-vdW single point of a molecule in the DFT code, with a search for lower electronic states (17 atoms): 39 s on 8 vCPUs (Intel Xeon).", "RPBE single point of a molecule in the DFT code, with a search for lower electronic states (17 atoms): 20 s on 8 vCPUs (Intel Xeon).", "rev-vdW-DF2 single point, with a search for lower electronic states, 2 runs (120 to 153 atoms): 885 to 1,034 s each on 16 vCPUs (Intel Xeon).", "optB88-vdW single point, with a search for lower electronic states, 2 runs (120 to 153 atoms): 745 to 1,374 s each on 16 vCPUs (Intel Xeon).", "RPBE single point, with a search for lower electronic states, 2 runs (120 to 153 atoms): 474 to 1,054 s each on 16 vCPUs (AMD EPYC, Intel Xeon).", "rev-vdW-DF2 single points on 6 structures in the DFT code, with a search for lower electronic states (153 atoms): 1,619 s on 32 vCPUs (AMD EPYC).", "optB88-vdW single points on 6 structures in the DFT code, with a search for lower electronic states (153 atoms): 4,604 s on 32 vCPUs (Intel Xeon).", "RPBE single points on 6 structures in the DFT code, with a search for lower electronic states (153 atoms): 1,560 s on 32 vCPUs (AMD EPYC).", "r²SCAN+rVV10 force constants by finite differences in the DFT code, 14 runs (33 to 153 atoms): 901 to 12,030 s each on 16 vCPUs (AMD EPYC, Intel Xeon).", "r²SCAN+rVV10 force constants by finite differences in the DFT code (17 atoms): 412 s on 8 vCPUs (AMD EPYC)."]}